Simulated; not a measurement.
{"formula": "Zr3NbZn2", "space_group": "Cmmm", "property": "Bader charges", "method": {"name": "r²SCAN, with Bader's analysis of the density", "program": "our DFT code", "known_error": "In our tests on over 100 crystals, our DFT code's and VASP's mean charges of an element differed by 0.01 e in the median, and by about 0.3 e at most, in perchlorates, where our DFT code's match a calculation with all the electrons."}, "notes": ["Sites are numbered by element in the order of the structure's list, and are given only where an element's atoms differ by 0.05 e or more.", "A Bader charge is not an oxidation state: in a salt it's usually smaller, and in an alloy it also counts how the atoms share the space.", "Our own script averages the atoms' charges, and gives any maximum of the density on a bond between two like atoms of a non-metal or metalloid to those atoms.", "Electrons between the atoms, as in an electride, count as an atom's unless the density has a maximum there."], "structure": {"cell": {"a": 4.823, "b": 14.478, "c": 6.571}, "sites": [["Zr", "4k", 0, 0, 0.2494], ["Zr", "8n", 0, 0.3342, 0.249], ["Nb", "4i", 0, 0.166, 0], ["Zn", "2b", 0.5, 0, 0], ["Zn", "2c", 0.5, 0, 0.5], ["Zn", "4j", 0, 0.1668, 0.5]], "relaxed_in": "r²SCAN", "starting_structure": "a calculated one from the Alexandria database"}, "values": {"mean_charges_e": {"Zr": 0.98, "Nb": -0.82, "Zn": -1.05}, "charges_of_unlike_sites_e": {"Zn1": -1.01, "Zn2": -1.11, "Zn3": -1.05}, "mean_basin_volumes_Å3": {"Zr": 17.1, "Nb": 22.9, "Zn": 20.3}}, "ground_state": {"method": "r²SCAN", "program": "our DFT code", "energy_above_hull_meV_per_atom": 58, "magnetic_order": "none"}, "run_times": {"this_property": ["Our DFT code, r²SCAN single point with Bader charges (12 atoms, 420 k-points): 15 s on 16 vCPUs (AMD EPYC)."]}}